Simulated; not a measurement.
{"property": "adsorption energy", "adsorbate": "SO2", "adsorbate_name": "sulfur dioxide", "adsorbate_formula": "O2S", "surface": "bare NiAl(110)", "series": ["Adsorption of SO2 on bare silicides and aluminides, changing the compound"], "definition": "The energy of the slab with one adsorbate, less those of the relaxed clean slab and the free adsorbate, so that a negative one means binding. It has no zero-point, thermal or spin–orbit term.", "method": "Plane-wave PAW DFT, with a dipole correction and Gaussian smearing of 0.2 eV, extrapolated to none. r²SCAN+rVV10 relaxed the slabs at a cutoff of 570 eV with a shifted 2×2 mesh, and their energies are single points with a Γ-centred 3×3 mesh. rev-vdW-DF2 and vdW-DF2 each relaxed the lowest structure and its references again, with no search of its own (so a looser form may be lower in it) and with the slab scaled to its own lattice, at 510 eV (570 for vdW-DF2). The free adsorbate is in a box, at Γ with 0.01 eV of smearing. The DFT code's cutoffs are the middle of a smooth edge, and its single points have its search for lower electronic states. The slab's runs have no spin.", "slab": "The slab was cut from the bulk crystal, with 4 atomic layers. The lowest 2 are held at the bulk's places. Its cell has 32 Ni and 32 Al, and one adsorbate on one side, which is 1.08 per nm².", "search": "The learned potential PET-MAD with D3 and another learned potential proposed poses from 208 starts and 24 further moves. DFT took a few steps in 7 trials, and went on to relax 2. The search was for the whole molecule, and didn't look for its reactions, whose products may lie much lower. Starts were put in contact, so a barrier may lie between the gas and a structure here.", "known_errors": "Against 16 measured energies of NH₃ and small organic molecules on Cu, Ag, Au and Pt, r²SCAN+rVV10 failed our check. It missed them by 0.22 eV on average (31% of their mean), always binding too strongly, and changes between like cases by 0.22 eV (42%). The other methods' errors in the energies were 11% in rev-vdW-DF2, 34% in vdW-DF2 and 55% in RPBE (4 cases). Against the RPA on its own structures, on Cu, Ru, Mo and TiN, r²SCAN+rVV10 bound molecules more strongly by 0.42 eV on average (44%, in 38 cases), and atoms and radicals by 0.45 eV (12%, in 17). rev-vdW-DF2 did so by 21% and 13%. In 70 random cases, two searches that were at least as thorough as this one differed by over 0.05 eV in five (by up to 1.2 eV, or about 50%), and in a sixth only one of them found a minimum with the molecule whole. So a lower structure is missed in a few per cent or more. In 25 cases, 1.3 to 2 times the area moved the energy by 0.02 eV on average (1%), and 0.19 at most. On ten metallic faces two more held layers moved CO's and O's energies by 0.06 eV on average (2%), and by 0.13 at most.", "adsorption_energy_eV": {"r²SCAN+rVV10": -2.45, "rev-vdW-DF2": -2.23, "vdW-DF2": -1.95}, "agreement": "The 3 functionals agree on the sign. They span 0.50 eV, or 20% of r²SCAN+rVV10's value.", "log10_of_the_desorption_rate_per_s": {"about": "Only an estimate, which takes the binding energy for the barrier. Its prefactor of 1e16 per second is assumed, and could be off by two or three powers of ten. Each 0.1 eV of error in the energy is about another, and r²SCAN+rVV10 mostly binds too strongly, so the true rate is probably higher, and may lie outside the range. A reaction may come first.", "150 °C": {"r²SCAN+rVV10": -13, "range_over_the_functionals": [-13, -7]}, "300 °C": {"r²SCAN+rVV10": -6, "range_over_the_functionals": [-6, -1]}}, "in_r²SCAN+rVV10": {"geometry": {"about": "A bond here is a distance within 0.4 Å of the sum of two covalent radii, or 0.3 Å with H.", "binding": "Its S is bonded to 1 Ni of the surface; 1 of its O is bonded to 1 Al of the surface; 1 of its O is bonded to 1 Al and 1 Ni of the surface.", "bonds_to_the_surface": {"adsorbate S (which had bonds to 2 O) to surface Ni": {"ang": [2.15], "bond_index_ICOBI": [0.4]}, "adsorbate O (which had bonds to 1 S) to surface Al": {"ang": [1.83, 1.84], "bond_index_ICOBI": [0.5, 0.5]}, "adsorbate O (which had bonds to 1 S) to surface Ni": {"ang": [2.21], "bond_index_ICOBI": [0.12]}}, "height_of_its_lowest_O_over_the_outermost_Al_and_Ni_ang": 1.54, "its_most_changed_bonds_free_and_adsorbed_ang": {"S–O": [[1.437, 1.655], [1.437, 1.583]]}, "angles_free_and_adsorbed_deg": {"at its bonded S": [[119.1], [101.8]]}, "largest_move_in_the_slab_but_for_H_ang": {"Ni": 0.27}, "shortest_distance_to_its_periodic_images_ang": 7.69}, "parts_of_the_energy_eV": {"straining_the_slab": 0.45, "straining_the_adsorbate": 1.74, "joining_the_two_in_those_shapes": -4.64}, "rVV10's_term_within_the_whole_eV": -0.28, "bader_charges_e": {"net_on_the_adsorbate's_atoms": -1.49, "at_its_closest_bonds_before_and_after": {"adsorbate S (which had bonds to 2 O)": [2.46, 1.26], "surface Al": [1.51, 1.93], "adsorbate O (which had bonds to 1 S)": [-1.23, -1.41], "surface Ni": [-1.8, -1.51]}}, "dipole_of_the_free_adsorbate_debye": 1.56, "work_function_clean_and_covered_eV": [4.87, 5.03], "d_band_centre_of_the_clean_site_from_the_fermi_level_eV": {"Ni": -1.65}, "vibrations": {"about": "Harmonic and unscaled. The slab is fixed but for atoms bonded to the adsorbate (unless 6.5 or more times as heavy as their partner), so some modes are partly the slab's. The zero-point change is with all of it fixed. The adsorbed list has only modes with over 12% of their kinetic energy on the adsorbate. Modes against the surface are rough, and those under 100 cm⁻¹ aren't listed.", "free_per_cm": [1369, 1166, 519], "adsorbed_per_cm": [823, 645, 610, 575, 396, 348, 284, 271, 223, 182, 164, 159, 147, 136, 125, 119], "change_of_zero_point_energy_on_adsorption_eV": 0.03}, "other_relaxed_structures": [{"binding": "Its S is bonded to 1 Ni of the surface; 2 of its O are each bonded to 1 Al of the surface.", "closest_bonds": ["adsorbate S (which had bonds to 2 O) to surface Ni, 2.18 Å", "adsorbate O (which had bonds to 1 S) to surface Al, 1.82 Å"], "energy_from_the_same_zero_eV": -2.44}], "structure": {"about": "In Å, from the slab's nearest atom, with z along the outward normal.", "cell_ang": [[11.43, 0.0, 0.0], [-5.715, 8.082, 0.0], [0.0, 0.0, 23.0]], "adsorbate": ["O -0.02 0.62 1.72", "S -0.75 2.02 1.70", "O 0.49 3.04 1.33"], "nearest_atoms_of_the_slab": ["Al 0.00 0.00 0.00", "Al -0.02 4.13 -0.06", "Ni -1.71 2.07 -0.23", "Ni 1.66 2.10 -0.28", "Al 2.94 4.15 -0.14", "Al 2.91 0.04 -0.11", "Al -2.97 0.02 -0.13", "Al -2.95 4.12 -0.11", "Ni -1.45 -1.94 -0.34", "Ni 1.41 6.09 -0.34", "Ni 1.43 -1.96 -0.33", "Al -0.02 2.07 -2.10", "Ni 1.40 4.08 -2.17"]}}, "as_the_other_functionals_relaxed_it": {"rev-vdW-DF2": {"lattice_longer_by_percent": 0.8, "bond_from_its_S_to_Ni_ang": 2.17}, "vdW-DF2": {"lattice_longer_by_percent": 2.8, "binding": "2 of its O are each bonded to 1 Al of the surface; its S is bonded to 1 Ni of the surface.", "bond_from_its_O_to_Al_ang": 1.84}}, "orbital_levels_from_the_vacuum_eV": {"about": "An empty level within 1.2 eV of the vacuum is left out.", "r²SCAN+rVV10": {"free_adsorbate": {"highest_filled": -8.32, "lowest_empty": -4.34}}}, "runs_below": "They are those on the slab with its adsorbate, and any that ran out of memory. The references' had like inputs, and are left out with their warnings. The first steps were stopped after six on purpose, which the DFT code can call a failure.", "run_times": ["relaxations with a learned potential, and not DFT (67 atoms): 19 s on one shared H100.", "search for poses with the learned potential PET-MAD-S 1.6.0 and D3 (67 atoms): 345 s on 16 vCPUs (Intel Xeon).", "r²SCAN+rVV10 first steps from several poses in the DFT code, 2 runs (67 atoms): 226 to 810 s each on 8 vCPUs (AMD EPYC, Intel Xeon).", "r²SCAN+rVV10 forces at displaced structures, for vibrations, in the DFT code (67 atoms): 1,904 s on 8 vCPUs (AMD EPYC).", "r²SCAN+rVV10 single point, 2 runs (67 atoms): 294 to 604 s each on 8 vCPUs (AMD EPYC, Intel Xeon).", "rev-vdW-DF2 relaxation (67 atoms): 52 s on 8 vCPUs (AMD EPYC).", "rev-vdW-DF2 single point (67 atoms): 42 s on 8 vCPUs (AMD EPYC).", "vdW-DF2 relaxation (67 atoms): 442 s on 8 vCPUs (Intel Xeon).", "vdW-DF2 single point (67 atoms): 59 s on 8 vCPUs (AMD EPYC)."]}